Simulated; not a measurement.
{"formula": "NaBF4", "space_group": "Cmcm", "property": "relaxed structure and ground state", "method": {"name": "vdW-DF-cx", "program": "VASP 6.6.1", "in_general": "The crystal is relaxed with density functional theory in VASP, a plane-wave PAW code, using vdW-DF-cx, a nonlocal van der Waals functional, with spin. DFT starts from a learned potential's guess (PET-MAD or PET-OMat) where that lies near the starting structure, and from the starting structure too where the guess goes far. A few collinear magnetic orders are tried wherever a moment survives, and the relaxation keeps the starting symmetry unless such an order lowers it. All this is at 0 K, for perfectly ordered crystals, without zero-point energy, spin–orbit coupling or a Hubbard U. VASP gives the energies, forces and stresses, and our own optimiser moves the atoms and the cell, with the stress corrected for the finite cutoff."}, "structure": {"cell": {"a": 6.921, "b": 6.265, "c": 6.926}, "sites": [["Na", "4c", 0, 0.1537, 0.25], ["B", "4c", 0, 0.6563, 0.25], ["F", "8f", 0, 0.2109, 0.5847], ["F", "8g", 0.1658, 0.525, 0.25]], "relaxed_in": "vdW-DF-cx", "starting_structure": "a measured one from the Crystallography Open Database", "before_relaxation": {"space_group": "Cmcm", "cell": {"a": 6.837, "b": 6.262, "c": 6.792}, "sites": [["Na", "4c", 0, 0.1552, 0.25], ["B", "4c", 0, 0.6608, 0.25], ["F", "8f", 0, 0.208, 0.5846], ["F", "8g", 0.1644, 0.5312, 0.25]]}}, "values": {"volume_Å3_per_atom": 12.51, "density_g_per_cm3": 2.43, "formation_energy_eV_per_atom": -3.012, "band_gap_eV": 8.19, "least_direct_gap_eV": 8.43, "magnetic_order": "none"}, "measured": ["Measured at an unlisted temperature: a = 6.837 Å, b = 6.262 Å and c = 6.792 Å (Brunton, Acta Crystallographica B, 1968; COD 9007507). The relaxed volume is 3.3% larger. In the measured cell, the relaxed fractional coordinates put every atom within 0.04 Å of its measured place."], "notes_on_the_results": {"notes": ["Relaxed NaBF₄: space group Cmcm, 12 atoms in the primitive cell, 12.51 Å³ per atom, 2.43 g/cm³", "Neighbours: Na has 8 F at 2.35 to 2.59 Å. B has 4 F (2 at 1.41 and 2 at 1.42 Å). F1 has 1 B at 1.42 Å and 2 Na at 2.35 and 2.56 Å. F2 has 1 B at 1.41 Å and 2 Na at 2.45 and 2.59 Å. The shortest Na–Na distance is 3.96 Å.", "Formation energy: −3.012 eV per atom, from bcc Na (space group Im-3m), α-rhombohedral B (space group R-3m) and F₂ molecules.", "Magnetism: no moments survive from a start with parallel spins.", "Band gap (vdW-DF-cx): 8.19 eV, indirect, from the zone-boundary point k = (1, 0, 0) to Γ. The least direct gap is 8.43 eV, at Γ. Here k is in the reciprocal axes of the conventional cell."]}, "run_times": {"this_calculation": ["VASP, vdW-DF-cx single point, 2 runs (12 atoms): 58 s (32 k-points, spin-polarised, light settings) and 67 s (144 k-points) on 16 vCPUs (AMD EPYC).", "The learned potential PET-OMat, finite-difference Hessian to precondition DFT's relaxation (12 atoms): 13 s on 4 vCPUs (AMD EPYC).", "VASP, vdW-DF-cx relaxation (12 atoms, 32 k-points, 4 steps): 2.0 min on 16 vCPUs (AMD EPYC).", "VASP, vdW-DF-cx single point with band energies (12 atoms, 72 k-points, bands at 99 k-points): 89 s on 16 vCPUs (AMD EPYC).", "Together these used 90 vCPU-minutes."]}}